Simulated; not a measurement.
{"material": "bilayer HfNBr", "family": "bilayers of layered halides, oxides and other crystals", "design": {"layer": "HfNBr"}, "joint": "bilayer HfNBr", "method": "Two layers in vacuum, at 0 K, with their atoms and lattice relaxed in r²SCAN+rVV10 (PAW, 500 eV, and 700 eV for the lattice). They are also pressed up to 1.2 Å closer and relaxed again, and the lower minimum is kept. Stiffnesses are those between the layers' centres of mass, with each plane of atoms free to move as a whole, and that for shear is the mean of two directions. The parted layers keep the joint's lattice. Where a crystal has two unlike gaps that alternate, only one is calculated. Band gaps are found on a k-mesh, where any spin–orbit shift is r²SCAN's, and any shift to HSE06 is interpolated from a mesh that may be coarser. Energies and forces have no spin–orbit coupling or dipole correction. No other stacking, magnetic order or charge-density wave is sought.", "check_against_measurements": {"summary": "The gap was compared with those of 43 bulk crystals (Crystallography Open Database), 36 of them with halogens outermost. On the 40 that gave a value it was 0.02 Å too wide on average, and 0.11 Å off in a change between two of them, against 1.0 Å for predicting none. Only three had gaps under 2 Å, which came out about 0.16 Å too narrow, and without them the error is 0.09 Å against 0.46. All but one had at most 8 atoms in a layer's cell, as only half of the list does. The comparison leaves out hydroxides, which are unchecked, and five layers with pnictogens outermost that had been compared earlier, one of which was 1.1 Å wider than its bulk crystal. The stiffnesses were compared with 13 crystals' each, nearly all from a bulk crystal's elastic constants or vibrations, which needn't be a bilayer's. A change in the shear stiffness was off by a factor of 2.3, against 2.7 for predicting none, and one in the normal stiffness by a factor of 2.6, which is no better than predicting none. Without that same pnictogen the factors are 1.5 and 1.9. The work of separation is unchecked.", "properties": {"gap between the layers": {"bar": "met", "least_change_taken_as_resolved": "0.35 Å"}}, "failed": {"normal stiffness": "an error in a change of 0.96 in the logarithm, against a bar of 0.25 and 0.88 for predicting no change"}}, "start": "The layers began as they lie in a library's structure of the crystal, in space group 166, which a learned potential had relaxed. Their gap began at 3.58 Å. Once relaxed, they were pressed 1.2 Å closer and relaxed again, which led to the same energy, within 0.002 J/m².", "spins": "The calculation has no spin polarisation, since parallel spins didn't lower the energy of one layer, as it began, by over 5 meV a cell.", "k_mesh": [17, 17], "values": {"normal_stiffness_GPa_per_nm": 52.1, "breathing_mode_per_cm": 19.1, "breathing_mode_share_of_rigid_motion": 1.0, "shear_stiffness_GPa_per_nm": 10.0, "shear_modes_per_cm": [8.4, 8.4], "gap_between_outermost_nuclei_angstrom": 3.258, "nearest_atoms": "Br–Br", "nearest_distance_angstrom": 3.87, "work_of_separation_J_per_m2": 0.265, "rigid_pull_angstrom_and_J_per_m2": [[-0.357, 0.0539], [-0.177, 0.0108], [0.003, 0.0], [0.183, 0.0077], [0.363, 0.0251], [0.543, 0.0465], [0.723, 0.0689], [0.903, 0.0903], [1.083, 0.1099]], "one_layer_as_it_lies_in_the_joint": {"method": "HSE06 plus r²SCAN's spin–orbit shift", "band_gap_eV": 3.02}, "bilayer": {"method": "HSE06 plus r²SCAN's spin–orbit shift", "band_gap_eV": 2.91}}, "structure_before_relaxing": {"lattice_angstrom": [[3.6325, 0.0, 0.0], [-1.8163, 3.1459, 0.0], [0.0, 0.0, 32.4]], "symbols": ["Hf", "N", "Br", "Hf", "N", "Br", "Hf", "N", "Br", "Hf", "N", "Br"], "positions_angstrom": [[0.0, 0.0, 9.866], [0.0, 0.0, 12.014], [1.816, 1.049, 7.882], [0.0, 2.097, 12.427], [0.0, 2.097, 10.278], [1.816, 1.049, 14.411], [1.816, 1.049, 19.973], [1.816, 1.049, 22.122], [0.0, 2.097, 17.989], [0.0, 0.0, 22.534], [0.0, 0.0, 20.386], [0.0, 2.097, 24.518]], "layer": [0, 0, 0, 0, 0, 0, 1, 1, 1, 1, 1, 1]}, "structure": {"lattice_angstrom": [[3.6021, 0.0, 0.0], [-1.8011, 3.1195, 0.0], [0.0, 0.0, 32.4]], "symbols": ["Hf", "N", "Br", "Hf", "N", "Br", "Hf", "N", "Br", "Hf", "N", "Br"], "positions_angstrom": [[0.0, 0.0, 10.012], [0.0, 0.0, 12.164], [1.801, 1.04, 8.037], [0.0, 2.08, 12.595], [0.0, 2.08, 10.443], [1.801, 1.04, 14.569], [1.801, 1.04, 19.802], [1.801, 1.04, 21.954], [0.0, 2.08, 17.828], [0.0, 0.0, 22.385], [0.0, 0.0, 20.233], [0.0, 2.08, 24.36]], "layer": [0, 0, 0, 0, 0, 0, 1, 1, 1, 1, 1, 1]}, "run_times": ["r²SCAN+rVV10 single points (6 atoms): 14 s on 4 vCPUs (AMD EPYC).", "r²SCAN+rVV10 single points (6 atoms): 11 s on 16 vCPUs (AMD EPYC).", "r²SCAN+rVV10 relaxation of the lattice in the DFT code, 2 runs (12 atoms): 94 to 165 s each on 16 vCPUs (AMD EPYC, Intel Xeon).", "r²SCAN+rVV10 relaxation (12 atoms): 14 s on 16 vCPUs (AMD EPYC).", "r²SCAN+rVV10 relaxation, 2 runs (6 atoms): 19 to 20 s each on 4 vCPUs (AMD EPYC).", "r²SCAN+rVV10 single points, 7 runs (12 atoms): 27 to 778 s each on 16 vCPUs (AMD EPYC, Intel Xeon).", "r²SCAN+rVV10 band edges, 4 runs (6 to 12 atoms): 4 to 12 s each on 16 vCPUs (AMD EPYC, Intel Xeon).", "r²SCAN spin–orbit band edges, 2 runs (6 to 12 atoms): 30 to 74 s each on 16 vCPUs (AMD EPYC).", "HSE06 band edges, 2 runs (6 to 12 atoms): 21 to 50 s each on 16 vCPUs (AMD EPYC)."]}